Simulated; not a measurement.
{"formula": "BaRh3P2", "space_group": "C2/m", "property": "electric field gradients and quadrupole couplings", "method": {"name": "r²SCAN", "program": "dft", "known_error": "In our tests on 74 crystals, 83 quadrupole couplings of various elements lay typically 10% from the measured ones, and within 25% four times in five, though small ones can be far off."}, "notes": ["The gradients are for atoms at rest. Vzz is the tensor's principal value of largest size. A coupling is the size of eQVzz/h, for the isotope's tabulated quadrupole moment Q (Stone, IAEA, INDC(NDS)-0833, 2021). A site's number counts its element's sites in the structure's order."], "caution": "Some of these results are doubtful; see the notes after them.", "structure": {"cell": {"a": 14.832, "b": 3.95, "c": 8.399, "beta": 114.34}, "sites": [["Ba", "4i", 0.1416, 0, 0.0671], ["Rh", "4i", 0.0406, 0, 0.3813], ["Rh", "4i", 0.316, 0, 0.565], ["Rh", "4i", 0.3928, 0, 0.3216], ["P", "4i", 0.1809, 0, 0.6366], ["P", "4i", 0.4795, 0, 0.7675]], "relaxed_in": "r²SCAN", "starting_structure": "a calculated one from the Alexandria database"}, "values": {"sites": {"Ba": {"Vzz_1e21_V_per_m2": -11.4, "asymmetry": 0.32, "Vzz_axis": "at 46° to its shortest bond (to P)", "isotope": "137Ba", "quadrupole_coupling_size_MHz": 64.9, "highest_NQR_line_MHz": 33.0}, "Rh1": {"Vzz_1e21_V_per_m2": 4.78, "asymmetry": 0.4}, "Rh2": {"Vzz_1e21_V_per_m2": -6.22, "asymmetry": 0.71}, "Rh3": {"Vzz_1e21_V_per_m2": -1.48, "asymmetry": 0.85}, "P1": {"Vzz_1e21_V_per_m2": 2.51, "asymmetry": 0.02}, "P2": {"Vzz_1e21_V_per_m2": -1.46, "asymmetry": 0.11}}}, "ground_state": {"method": "r²SCAN", "program": "dft", "energy_above_hull_meV_per_atom": 58, "magnetic_order": "none"}, "notes_on_the_results": {"notes": ["At Rh1, Rh2, Rh3, P1 and P2, a coarser mesh of k-points may change the gradient by up to a quarter, or by 0.04 × 10²¹ V/m² where it is small.", "Where the asymmetry is near 1, Vzz's sign and axis say little."]}, "run_times": {"this_property": ["r²SCAN single point with electric field gradients, 2 runs (12 atoms): 19 s (441 k-points) and 24 s (864 k-points) on 16 vCPUs."]}}